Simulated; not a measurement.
{"material": "amorphous SiO₂/largely crystalline HfO₂ with an oxide layer of Tb", "family": "dipole layers between amorphous silica and largely crystalline hafnia", "design": {"dopant": "Tb", "codopant": null, "share": 50}, "added_cations_1e14_per_cm2": {"Tb": 7.26}, "method": "Learned potentials made this structure. NEP89 quenched the two films, and PET-MAD relaxed them, and then, with every mass set to 25 u, melted the middle of the stack at 5000 K, held it at 3200 K for 4.5 ps, cooled it to 1400 K in 9 ps and then to 100 K, and relaxed it. r²SCAN in our DFT code at 500 eV (PAW, Γ point, dipole correction) then relaxed it for up to 12 steps, towards 0.12 eV/Å. Atoms tagged 0 stayed where the potentials put them, and those tagged 2 moved as one body. The undoped stacks' and crystalline oxides' values were calculated beforehand in our DFT code, with the same PAW files. A threshold shift is the vacuum step of a blank, which is the same stack with a layer of HfO₂, less this stack's. The learned potential is poor for open 4f shells, so it melted Y in place of Tb, and only the DFT relaxation tells the two apart. There Tb is trivalent, with its 4f electrons held in the core, so their levels are left out of the gap.", "check_against_measurements": "This method missed its check: for six elements, differences between mean shifts were 0.32 V off, where 0.25 was allowed and predicting no change gives 0.44. That supports a large change's direction, and not its size. The other quantities are unchecked. No measured shift was compared for Tb.", "limits": "There is no silicon channel, gate metal or fixed charge, and the layer was put at the interface by hand. The potentials have no explicit long-range electrostatics. PET-MAD's energies favour large dipoles more than r²SCAN's do, so it probably exaggerates differences between layers. The slab's free faces can set its gap. The melt's height is fixed by an assumed volume for each oxide, which the added thickness mostly repeats.", "note": "This is one small glass. Its step scatters from glass to glass by 0.6 to 1.2 V, depending on the layer, so only the mean of many is a prediction. A state's shares are as our DFT code divides it among the atoms, and another division would give other shares.", "caution": "Some of these results are doubtful; see the notes after them.", "zero_of_the_shifts": "The blank only adds HfO₂ to HfO₂, which should shift nothing, yet its vacuum step lies 0.26 ± 0.05 V from that of the stack with no layer, for an unknown cause. So the zero of these shifts is unsure by about that much, and those from the blank were mostly more negative than the measured ones.", "threshold_shift_of_all_cells_V": {"mean": -0.387, "standard_error": 0.08, "cells": 128, "mean_from_the_stack_with_no_layer": -0.123}, "r2SCAN": {"vacuum_step_hafnia_less_silica_eV": -2.213, "slab_gap_eV": 3.602, "highest_filled_state_shares": {"O": 0.94, "Si": 0.03, "Hf": 0.0, "Tb": 0.03}, "lowest_empty_state_shares": {"O": 0.39, "Si": 0.0, "Hf": 0.61, "Tb": 0.0}, "threshold_shift_V": 0.693, "largest_force_left_eV_per_angstrom": 1.057, "dopants": {"Tb": {"effective_coordination_number": 5.49, "oxygen_bond_angstrom": 2.289, "share_of_its_oxygens_on_Si": 0.55, "share_of_its_oxygens_on_Hf": 0.52}}, "Si_O_Si_bridges": 39, "oxygens_on_one_Si": 17, "O_O_bonds": 0}, "structure_from_the_learned_potentials": {"cell_angstrom": [10.5, 10.5, 29.0], "elements": "O Si O Si O O O Si O O Si Si O O Si Si O Si O Si O O O O O O Si O O Si Si O Si O O O O O O O O O Si O Si Si Si Si O O O O O O O O Si Si O O O O Si Si O O Si O O O O Si O O Hf O Hf O O O O O O O Hf Hf O Hf O O O O O O O O O O O Hf O Hf O O O Hf Hf O Hf O Hf O O O O Hf O O O O O Hf Hf Hf O Hf O Hf O O O O O Hf Hf O Hf Hf Hf O Hf O Hf O O O Tb Tb O Tb O O O Tb O Tb Tb Tb Tb O O O O O", "tags": "10011010111001110001011000111001110010000001100101111000100010110011111012112111111111122212211122222221211122212221212122211111222121122221112211111111111111111111", "positions_angstrom": [[6.044, 1.742, 12.361], [8.084, 5.656, 6.472], [2.458, 1.23, 7.668], [0.997, 2.724, 13.158], [4.165, 6.304, 9.845], [4.621, 7.228, 5.377], [2.485, 2.732, 9.772], [8.967, 0.831, 7.057], [3.684, 7.325, 12.392], [6.236, 8.186, 10.473], [2.337, 1.418, 10.778], [7.81, 8.662, 6.674], [7.625, 8.585, 8.307], [8.443, 6.738, 10.544], [4.311, 6.141, 11.446], [6.726, 9.365, 9.469], [8.011, 5.58, 8.101], [2.859, 3.557, 5.639], [8.404, 7.239, 6.145], [8.802, 9.494, 16.279], [5.014, 1.647, 7.115], [1.544, 9.845, 13.635], [10.462, 3.388, 12.14], [6.356, 9.006, 6.042], [0.539, 3.223, 7.837], [4.599, 8.04, 7.841], [6.856, 1.532, 10.971], [9.387, 4.38, 9.99], [5.972, 6.09, 11.825], [5.016, 5.669, 5.791], [3.93, 6.607, 8.267], [7.242, 10.492, 10.54], [1.227, 7.395, 9.179], [3.764, 4.802, 12.112], [9.648, 1.973, 6.108], [4.716, 5.544, 7.369], [10.486, 1.628, 14.107], [10.43, 6.488, 8.825], [6.643, 5.344, 5.707], [5.637, 10.237, 8.63], [2.336, 6.854, 8.025], [2.965, 3.714, 7.251], [6.07, 1.26, 8.262], [8.303, 2.263, 11.094], [7.122, 7.206, 11.424], [10.417, 3.417, 6.318], [4.815, 8.59, 6.311], [0.766, 0.141, 14.789], [9.85, 0.458, 8.351], [9.715, 9.415, 10.732], [7.424, 9.878, 15.492], [2.111, 1.903, 12.342], [1.332, 7.23, 10.8], [3.967, 4.629, 5.044], [7.546, 1.38, 7.615], [0.984, 8.976, 8.916], [9.13, 2.475, 15.016], [3.644, 0.997, 6.526], [3.87, 9.921, 6.096], [9.304, 4.615, 6.087], [3.48, 0.312, 10.921], [1.226, 3.705, 5.336], [9.067, 5.794, 9.311], [9.045, 3.661, 11.4], [8.76, 9.914, 6.269], [3.258, 1.998, 5.28], [0.058, 10.145, 9.577], [7.711, 2.532, 14.26], [6.06, 2.122, 9.644], [8.504, 7.809, 16.322], [0.943, 0.776, 10.304], [2.073, 2.758, 8.203], [10.382, 2.904, 18.366], [3.282, 9.077, 22.134], [10.331, 4.114, 19.866], [10.217, 6.055, 17.123], [1.53, 7.963, 22.419], [3.462, 3.515, 17.958], [4.524, 4.86, 14.791], [3.862, 5.922, 18.748], [7.469, 5.814, 14.8], [8.512, 3.102, 20.332], [4.966, 8.808, 20.226], [6.83, 8.582, 18.342], [5.07, 7.561, 18.459], [3.207, 4.378, 19.902], [5.197, 1.793, 16.192], [10.281, 0.05, 23.522], [8.529, 4.148, 23.948], [5.028, 4.147, 23.956], [9.09, 9.981, 17.804], [8.532, 1.342, 23.897], [1.532, 9.402, 23.946], [6.775, 3.369, 18.218], [5.036, 3.524, 20.254], [1.678, 3.094, 20.307], [10.28, 9.078, 22.133], [8.529, 9.4, 23.948], [5.03, 6.59, 23.899], [3.282, 5.297, 23.524], [10.277, 1.3, 21.938], [3.282, 0.047, 23.525], [1.527, 6.592, 23.891], [1.206, 0.211, 19.285], [1.526, 1.343, 23.895], [10.244, 9.497, 19.849], [1.457, 6.816, 17.994], [10.409, 7.98, 18.545], [6.78, 0.048, 23.524], [3.283, 3.828, 22.133], [8.529, 2.712, 22.422], [8.685, 0.249, 20.183], [6.776, 3.829, 22.135], [3.282, 1.301, 21.942], [5.031, 9.399, 23.952], [3.004, 9.707, 19.811], [6.775, 6.551, 21.942], [10.045, 9.657, 15.24], [6.778, 9.079, 22.132], [1.515, 8.451, 20.426], [10.28, 6.55, 21.938], [8.529, 7.963, 22.422], [6.779, 5.297, 23.526], [9.457, 5.892, 15.245], [3.644, 0.842, 18.763], [8.495, 7.16, 18.405], [6.528, 6.166, 18.927], [4.106, 5.22, 16.626], [1.533, 4.15, 23.948], [3.282, 6.551, 21.941], [5.034, 1.342, 23.901], [6.426, 0.773, 18.866], [8.532, 6.589, 23.892], [5.124, 2.066, 18.068], [6.961, 4.44, 19.859], [10.281, 3.826, 22.133], [5.03, 7.961, 22.423], [1.532, 2.712, 22.421], [10.281, 5.298, 23.521], [0.236, 6.563, 13.889], [6.965, 9.75, 19.998], [5.15, 6.99, 16.538], [5.029, 2.711, 22.425], [6.779, 1.303, 21.94], [2.392, 6.05, 16.29], [8.847, 5.447, 19.455], [3.46, 9.497, 12.597], [10.119, 7.83, 12.039], [1.38, 5.458, 19.421], [6.152, 0.873, 14.463], [8.471, 8.186, 20.26], [8.174, 4.631, 12.314], [5.152, 9.476, 13.965], [1.74, 1.775, 17.852], [1.58, 0.74, 16.022], [6.448, 4.306, 13.451], [8.487, 1.682, 18.383], [2.522, 5.598, 13.746], [6.546, 7.906, 14.798], [1.702, 3.724, 14.154], [9.695, 3.949, 15.228], [3.075, 8.39, 18.29], [7.767, 7.838, 12.761], [8.993, 1.561, 16.296]]}, "structure_after_r2SCAN": {"cell_angstrom": [10.5, 10.5, 29.0], "elements": "O Si O Si O O O Si O O Si Si O O Si Si O Si O Si O O O O O O Si O O Si Si O Si O O O O O O O O O Si O Si Si Si Si O O O O O O O O Si Si O O O O Si Si O O Si O O O O Si O O Hf O Hf O O O O O O O Hf Hf O Hf O O O O O O O O O O O Hf O Hf O O O Hf Hf O Hf O Hf O O O O Hf O O O O O Hf Hf Hf O Hf O Hf O O O O O Hf Hf O Hf Hf Hf O Hf O Hf O O O Tb Tb O Tb O O O Tb O Tb Tb Tb Tb O O O O O", "tags": "10011010111001110001011000111001110010000001100101111000100010110011111012112111111111122212211122222221211122212221212122211111222121122221112211111111111111111111", "positions_angstrom": [[5.865, 1.772, 12.14], [8.084, 5.656, 6.472], [2.458, 1.23, 7.668], [1.074, 2.385, 12.999], [4.207, 6.292, 9.814], [4.621, 7.228, 5.377], [2.471, 2.66, 9.768], [8.967, 0.831, 7.057], [3.783, 6.872, 12.399], [6.24, 8.188, 10.475], [2.376, 1.252, 10.635], [7.81, 8.662, 6.674], [7.625, 8.585, 8.307], [8.446, 6.689, 10.476], [4.436, 5.836, 11.329], [6.737, 9.366, 9.457], [8.011, 5.58, 8.101], [2.859, 3.557, 5.639], [8.404, 7.239, 6.145], [8.658, 9.205, 15.716], [5.014, 1.647, 7.115], [1.302, 9.395, 13.021], [10.672, 3.187, 11.934], [6.356, 9.006, 6.042], [0.539, 3.223, 7.837], [4.599, 8.04, 7.841], [6.839, 1.559, 10.875], [9.404, 4.366, 10.001], [6.105, 5.881, 11.628], [5.016, 5.669, 5.791], [3.93, 6.607, 8.267], [7.257, 10.526, 10.506], [1.234, 7.403, 9.17], [3.939, 4.412, 11.795], [9.648, 1.973, 6.108], [4.716, 5.544, 7.369], [10.445, 1.238, 13.646], [10.43, 6.488, 8.825], [6.643, 5.344, 5.707], [5.637, 10.237, 8.63], [2.336, 6.854, 8.025], [2.965, 3.714, 7.251], [6.07, 1.26, 8.262], [8.224, 2.365, 11.143], [7.15, 7.136, 11.322], [10.417, 3.417, 6.318], [4.815, 8.59, 6.311], [0.636, -0.272, 14.243], [9.85, 0.458, 8.351], [9.611, 9.346, 10.631], [7.251, 9.65, 15.051], [2.255, 1.602, 12.247], [1.476, 7.343, 10.795], [3.967, 4.629, 5.044], [7.546, 1.38, 7.615], [0.984, 8.976, 8.916], [9.06, 2.014, 14.601], [3.644, 0.997, 6.526], [3.87, 9.921, 6.096], [9.304, 4.615, 6.087], [3.484, 0.111, 10.59], [1.226, 3.705, 5.336], [9.086, 5.768, 9.29], [9.182, 3.639, 11.418], [8.76, 9.914, 6.269], [3.258, 1.998, 5.28], [0.011, 10.106, 9.553], [7.602, 2.089, 13.974], [6.072, 2.191, 9.578], [8.382, 7.534, 15.709], [0.893, 0.709, 10.321], [2.073, 2.758, 8.203], [10.298, 2.528, 17.749], [3.198, 8.692, 21.483], [10.246, 3.74, 19.224], [10.023, 5.671, 16.46], [1.445, 7.578, 21.768], [3.307, 3.14, 17.419], [4.487, 4.359, 14.348], [3.812, 5.515, 18.214], [7.179, 5.437, 14.597], [8.442, 2.719, 19.71], [4.867, 8.415, 19.601], [6.697, 8.167, 17.663], [4.949, 7.152, 17.856], [3.095, 4.009, 19.308], [4.978, 1.507, 15.769], [10.196, -0.335, 22.871], [8.444, 3.762, 23.297], [4.943, 3.762, 23.304], [8.984, 9.543, 17.289], [8.447, 0.957, 23.246], [1.448, 9.016, 23.295], [6.74, 2.963, 17.625], [4.948, 3.077, 19.602], [1.565, 2.715, 19.694], [10.195, 8.692, 21.482], [8.444, 9.014, 23.297], [4.945, 6.205, 23.247], [3.197, 4.912, 22.873], [10.192, 0.915, 21.286], [3.198, -0.338, 22.874], [1.442, 6.206, 23.24], [1.09, -0.189, 18.589], [1.441, 0.958, 23.244], [10.129, 9.108, 19.188], [1.285, 6.413, 17.307], [10.318, 7.568, 17.913], [6.696, -0.337, 22.873], [3.198, 3.442, 21.482], [8.444, 2.327, 21.771], [8.566, -0.156, 19.618], [6.692, 3.443, 21.484], [3.197, 0.916, 21.291], [4.946, 9.013, 23.3], [2.881, 9.299, 19.137], [6.69, 6.166, 21.291], [9.873, 9.253, 14.577], [6.693, 8.694, 21.481], [1.396, 8.08, 19.797], [10.195, 6.165, 21.287], [8.444, 7.578, 21.771], [6.694, 4.911, 22.875], [9.199, 5.364, 14.549], [3.521, 0.471, 18.2], [8.417, 6.754, 17.691], [6.436, 5.756, 18.259], [3.986, 4.771, 16.108], [1.448, 3.764, 23.297], [3.197, 6.166, 21.29], [4.949, 0.956, 23.249], [6.327, 0.352, 18.248], [8.447, 6.204, 23.241], [5.015, 1.721, 17.639], [6.904, 4.079, 19.218], [10.196, 3.44, 21.482], [4.945, 7.575, 21.772], [1.447, 2.327, 21.77], [10.196, 4.912, 22.87], [0.209, 6.165, 13.473], [6.875, 9.297, 19.322], [4.918, 6.602, 15.966], [4.944, 2.325, 21.774], [6.694, 0.917, 21.289], [2.301, 5.654, 15.682], [8.751, 5.05, 18.809], [3.313, 9.021, 12.056], [10.182, 7.956, 12.143], [1.291, 5.07, 18.754], [5.86, 0.567, 14.044], [8.38, 7.772, 19.601], [8.543, 4.582, 12.582], [4.892, 9.19, 13.544], [1.652, 1.412, 17.176], [1.585, 0.157, 15.428], [6.323, 3.947, 13.092], [8.394, 1.282, 17.845], [2.353, 5.216, 13.339], [6.327, 7.612, 14.46], [1.739, 3.285, 14.102], [9.641, 3.466, 14.843], [2.942, 7.977, 17.659], [7.776, 7.687, 12.692], [9.138, 0.986, 15.806]]}, "notes_on_the_results": {"known_limit": "Where our DFT code holds a lanthanide's 4f shell in the core, it uses pslibrary's PAW files with an added f projector. That projector was set by agreement with VASP, so a repeat in VASP isn't wholly independent. "}, "run_times": ["melt and quench of 2 cells with the learned potential PET-MAD, 64 runs (164 atoms): 2,140 to 5,360 s each on 4 vCPUs (AMD EPYC, Intel Xeon).", "r²SCAN relaxation in our DFT code, 128 runs (164 atoms): 125 to 1,209 s each on 16 vCPUs (AMD EPYC, Intel Xeon).", "HSE06 single point in our DFT code, 4 runs (164 atoms): 485 to 1,834 s each on 16 vCPUs (AMD EPYC, Intel Xeon)."]}